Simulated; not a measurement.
{"formula": "Y3GaS6", "space_group": "Cmc2_1", "property": "point defect", "of": {"defect": "S vacancy", "site": ["S", "8b", 0.1626, 0.03, 0.2928]}, "method": {"name": "DD-RSH-CAM supercell at one k-point, with the atoms held where r²SCAN left them after a search in PBEsol, and corrected for its size", "program": "VASP 6.6.1, with our DFT code for the band gap and the permittivities, and pydefect 0.10.1 for the correction", "known_error": "Seven anion vacancies' levels were 0.2 eV from measured ones on average."}, "notes": ["The remaining notes are on the crystal's structure and ground state.", "The gap in r²SCAN is typically 20 to 30% too narrow, by our tests."], "caution": "Some of these results are doubtful; see the notes after them.", "structure": {"cell": {"a": 10.694, "b": 13.287, "c": 6.451}, "sites": [["Y", "4a", 0, 0.0984, 0], ["Y", "8b", 0.185, 0.4002, 0.0875], ["Ga", "4a", 0, 0.2996, 0.6251], ["S", "4a", 0, 0.2832, 0.2758], ["S", "4a", 0, 0.459, 0.7691], ["S", "8b", 0.1626, 0.03, 0.2928], ["S", "8b", 0.1647, 0.2331, 0.8025]], "relaxed_in": "r²SCAN", "starting_structure": "a calculated one from the Materials Project"}, "values": {"host_band_gap_eV": 3.54, "stable_charges": [2, 1, 0], "further_charges_may_be_stable": true, "transition_levels": [{"charges": "+2/+1", "above_valence_band_eV": 2.77, "below_conduction_band_eV": 0.77}, {"charges": "+1/0", "above_valence_band_eV": 3.11, "below_conduction_band_eV": 0.42}]}, "ground_state": {"method": "r²SCAN", "program": "our DFT code", "energy_above_hull_meV_per_atom": 0, "magnetic_order": "none"}, "notes_on_the_results": {"notes": ["Charges from +2 to 0 were calculated, in a supercell of 60 atoms whose images lie 10.7 Å apart. There, at one mean-value k-point, away from Γ, VASP relaxed seven defect structures with PBEsol, and then, with r²SCAN, the best at each charge that the defect held. A relaxation stops, often at its first step in the second functional, once it is predicted to gain under 4 meV more in the first or 8 meV in the second, and that gain is counted. One that runs out of steps may have up to 50 meV left. The size correction (after Kumagai and Oba) uses a static permittivity of 12.3 to 13.3 by axis. Of three sites it is on the one that is lowest at a charge of +2, by 0.76 and 0.99 eV in PBEsol. Its other charges were started only there, and on another site its levels may differ. Of the four sites that S has, only three were calculated.", "VASP then ran DD-RSH-CAM on three of the defect's structures and on the perfect cell, with the atoms held. Those are the states that were stable in r²SCAN or might become so, and the hybrid hasn't tested any other charge. The valence-band top is the perfect cell's highest level, moved by r²SCAN's step from its k-point to the true top, and the gap of 3.5 eV is DD-RSH-CAM's by our DFT code. DD-RSH-CAM's share of exact exchange falls from 100% at short range to 17% at long range, which is the inverse of the crystal's electronic permittivity, and is half way between at 0.4 Å.", "As the Fermi level rises through the gap, the defect's charge goes from +2 to +1, then 0. (+2/+1) lies 2.77 eV above the valence-band top and 0.77 eV below the conduction-band bottom. (+1/0) lies 3.11 eV above the valence-band top and 0.42 eV below the conduction-band bottom. No negative state was found to be stable in the gap.", "Counting from the valence-band top, the study from r²SCAN's energies, in HSE06's gap of 3.1 eV, has (+2/+1) at 2.45 eV; (+1/0) at 2.81 eV. That puts (+2/+1) 0.65 eV and (+1/0) 0.29 eV below HSE06's conduction-band bottom.", "At a charge of +2, its 4 nearest Y (at first 2.67 to 2.78 Å away) move about 0.3 Å outwards. At a charge of +1, with one unpaired electron and 59% of the atoms' spin on two Y, its 4 nearest Y (at first 2.67 to 2.78 Å away) move about 0.15 Å outwards. At a charge of 0, its 4 nearest Y (at first 2.67 to 2.78 Å away) move by under 0.05 Å on average.", "No run was made at a negative charge, since the search stops where PBEsol shows no level of the defect's own for more electrons, so such a state isn't ruled out.", "The study in r²SCAN has these doubts, which the hybrid hasn't tested. With the Fermi level at the conduction-band bottom, Ga on S's site and a distant vacancy of Ga together cost 1.6 eV less, so there this vacancy may turn into such a pair."]}, "run_times": {"this_property": ["Our DFT code, r²SCAN DFPT permittivity and Born charges with their ground state (20 atoms, 48 k-points, further k-points of its own for the field's response): 32 s on 16 vCPUs (AMD EPYC).", "Our DFT code, RPA@r²SCAN dielectric matrix at one q-point with its ground state (20 atoms, 2 k-points, 1,912 empty bands, 150 eV screening cutoff): 84 s on 16 vCPUs (AMD EPYC).", "Our DFT code, DD-RSH-CAM single point (20 atoms, 36 k-points): 1.8 min on 32 vCPUs (AMD EPYC).", "Our DFT code, DD-RSH-CAM's screened stand-in single point with band energies (20 atoms, 36 k-points, bands at 3 k-points): 2.5 min on 32 vCPUs (AMD EPYC).", "Our DFT code, r²SCAN single point (20 atoms, 24 k-points): 18 s on 4 vCPUs (AMD EPYC).", "Our DFT code, HSE06 single point with band energies (20 atoms, 36 k-points, bands at 3 k-points): 2.4 min on 32 vCPUs (AMD EPYC).", "Our DFT code, r²SCAN single point with band energies (20 atoms, 54 k-points, bands at 4 k-points): 39 s on 4 vCPUs (AMD EPYC).", "Our DFT code, r²SCAN DFPT Γ-point phonons, permittivity and Born charges with their ground state (20 atoms, 48 k-points, further k-points of its own for the field's response): 91 s on 16 vCPUs (AMD EPYC).", "pydefect, finite-size charge corrections, 9 runs: 2 to 3 s each on 4 vCPUs, summing to 20 s.", "Its runs, timed or not, include those on the perfect crystal, and the semilocal search for the defect's structures."]}}